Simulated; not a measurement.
{"fragment": "cyclo[CH(SiI2)CHCHCHCH]", "formula": "SiC5H5I2", "face": "C49-TiSi₂(021)", "about": "Part of a network of reactions for the thermal atomic layer deposition of TiSi2 on itself. The slab was cut from the crystal at rev-vdW-DF2's lattice (a = 3.537, b = 13.585, c = 3.572 Å), and is 8.6 Å thick, with its lowest 56% of atoms held and Si outermost. In rev-vdW-DF2 it had the lowest surface energy, by only 0.1%, of 34 endings of 9 low-index faces that aren't polar, each in its smallest cell, at chemical potentials midway between those of the film's equilibria with its two neighbouring solids. In rev-vdW-DF2's tests of this slab with Cl, CO and an adatom, a finer k-mesh than the energies' moved an energy of adsorption by up to 0.010 eV (0.7%), a wider cell (where the site was the same) by 0.01 eV (0.8%), and more held layers by 0.04 eV (3.3%), where the percentages are of those energies' mean size. By rev-vdW-DF2's static energies this ending would take up more Si even at the film's Si-poor limit, so a lone fragment here binds to a face that would probably be partly covered. The solid TiSi2 of a cycle's reactions is the usual form, against which this one's static energy is -0.015 eV an atom in rev-vdW-DF2. The film is taken to be this form of the crystal, though it may grow in another, or be amorphous.", "method": "Plane-wave PAW DFT. rev-vdW-DF2 made the structures and vibrations, from starts that learned potentials proposed, and r²SCAN+rVV10, optB88-vdW and RPBE are single points on those structures. optB88-vdW is close kin to rev-vdW-DF2, so their agreement shows little, and RPBE has no dispersion, so it binds large fragments too weakly. A star marks what is adsorbed. Each fragment is alone in its cell on a clean face, where a film that grows is crowded and rough. Energies are electronic, with no zero-point energy unless they say so. The slab is Ti30Si60, with its lowest 50 atoms held, in a cell of 1.36 nm² by 25 Å, with a dipole correction. Its k-mesh is 2×2 shifted for structures and 3×3 for energies, which are extrapolated from a Gaussian smearing of 0.2 eV. Each energy had a search for lower electronic states. rev-vdW-DF2's also tested for a magnet, and the other methods have spin only where it found one. Free molecules and solids were relaxed in rev-vdW-DF2 too, in cells and meshes of their own, and each method has one cutoff for them and the slab. Atoms count as bonded within 1.22 times the sum of their covalent radii plus 0.1 Å, and hollows of different stacking aren't told apart. Wavenumbers are with the slab held still, so by the reduced mass the stretch of a bond to one of its atoms is too low, by up to about half where that atom is much the lighter.", "search": "The learned potential PET-MAD relaxed 112 starts, which were made by docking it at random sites. It then tried 96 changes to the lowest. Another learned potential relaxed 144 more starts. DFT relaxed 5 of the proposed structures.", "known_errors": ["Against 9 binding energies of H, O and small molecules on Ru, Rh and Ir, derived from measurements, the mean absolute error was 0.33 eV (29% of the mean size) in rev-vdW-DF2, 0.49 (43%) in r²SCAN+rVV10, 0.33 (29%) in optB88-vdW and 0.29 (25%) in RPBE. In rev-vdW-DF2, all of them were too strong. RPBE's error is mostly that of NH₃ and two alkanes, which it binds too weakly or not at all. In rev-vdW-DF2, 7 differences between them of over 0.2 eV (0.61 on average) were 25% off, and 100% had the right sign. So rev-vdW-DF2 missed our pass mark (0.2 eV and 25%, with differences under 50% off and 85% right in sign). Trends between faces are barely tested. No measured case had a halogen, a precursor or a large ligand, or was on Mo or a compound.", "A random 75 early fragments were searched again, about three times as hard and from another seed. In rev-vdW-DF2 that found a state over 0.1 eV lower (3% of a mean formation energy) in 6 of them, by at most 0.8 eV. The larger ones among them had had about 50 to 65 starts on PET-MAD, where later ones have 112."], "first_starts_that_became_something_else_on_PET-MAD": {"cyclo[CH(SiI)CHCHCHCH]* + I*": 41, "[I][Si]1[CH]2[CH][CH][CH][CH]21* + I*": 5, "[I][Si]1([I])[CH]2[CH][CH][CH][CH]21*": 3, "cyclo[CH(Si)CHCHCHCH]* + 2 I*": 2, "others": 4}, "formation_energy_eV": {"reaction": "2 HI(g) + SiH4(g) + 5 CH4(g) → cyclo[CH(SiI2)CHCHCHCH]* + 10.5 H2(g)", "rev-vdW-DF2": 3.01, "r²SCAN+rVV10": 3.66, "optB88-vdW": 3.09, "RPBE": 5.84, "range": "2.83 eV, 73% of their mean size (0.65 eV without RPBE)", "signs": "agree"}, "in_rev-vdW-DF2": {"bonded": "Si to 1 Si and 1 Ti; I to 1 Ti; C to 1 Si (×4)", "bonds_to_the_slab_Å": {"Si2–Ti(s)": [2.65], "Si2–Si(s)": [2.9], "I3–Ti(s)": [3.08], "C6–Si(s)": [1.97], "C8–Si(s)": [1.97], "C10–Si(s)": [2.02], "C12–Si(s)": [1.97]}, "own_bonds_Å": {"I1–Si2": 2.54, "Si2–I3": 2.69, "Si2–C4": 1.93, "C4–C6": 1.52, "C6–C8": 1.54, "C8–C10": 1.57, "C4–C12": 1.54, "C10–C12": 1.56}, "bader_charge_e": -2.61, "bader_charges_e": {"I1": -0.47, "Si2": 1.01, "I3": -0.42, "C4": -0.59, "C6": -0.57, "C8": -0.57, "C10": -0.55, "C12": -0.57}, "work_function_eV": {"clean": 4.95, "with_it": 4.76}, "d_band_centre_of_the_bonded_atoms_when_clean_eV": 1.01, "largest_move_of_a_slab_atom_Å": 0.22, "poses_and_their_eV_above_it_on_the_structures_mesh": [["Si to 1 Si and 1 Ti; I to 1 Ti; C to 1 Si (×4)", 0.0], ["I to 1 Si (×2); Si to 2 Si and 1 Ti; C to 1 Si and 1 Ti (×4)", 0.08], ["Si to 1 Si; C to 1 Si (×2)", 0.11], ["Si to 1 Si; C to 1 Si", 0.38]], "structure_Å": "I1 0.00 0.00 3.31; Si2 -1.62 0.32 1.38; I3 -2.98 2.51 2.13; C4 -3.11 -0.77 1.94; H5 -3.13 -0.73 3.05; C6 -2.79 -2.17 1.43; H7 -2.01 -2.66 2.03; C8 -4.12 -2.94 1.45; H9 -4.19 -3.52 2.39; C10 -5.26 -1.86 1.44; H11 -5.83 -1.94 2.39; C12 -4.54 -0.47 1.42; H13 -5.05 0.24 2.09; Ti(s) -0.35 0.14 -0.95; Si(s) -2.04 -1.95 -0.37; Ti(s) -2.97 2.49 -0.94; Si(s) -4.36 -4.33 0.07; Si(s) -6.73 -2.18 0.10; Si(s) -4.72 0.37 -0.35"}, "doubts": ["Some of these results are doubtful; see the notes after them."], "notes_on_the_results": {"doubts": ["In DFT 1 of its 5 starts didn't stay whole, and the lowest of those became cyclo[CH(SiI)CHCHCHCH]* + I*, so this minimum may be a high and short-lived one, whose energy is no guide to how strongly the face binds it."]}, "run_times": ["a search for a fragment's poses with the learned potential PET-MAD (103 atoms): 792 s on 16 vCPUs (AMD EPYC).", "relaxations with a learned potential, and not DFT (103 atoms): 24 s on one shared H100.", "rev-vdW-DF2 relaxation of a slab, 6 runs (90 to 103 atoms): 52 to 243 s each on 16 vCPUs (AMD EPYC, Intel Xeon).", "rev-vdW-DF2 single point on a slab, with a search for lower electronic states, 4 runs (90 to 103 atoms): 31 to 651 s each on 16 vCPUs (AMD EPYC, Intel Xeon).", "r²SCAN+rVV10 single point on a slab, with a search for lower electronic states, 2 runs (90 to 103 atoms): 119 to 281 s each on 16 vCPUs (AMD EPYC, Intel Xeon).", "optB88-vdW single point on a slab, with a search for lower electronic states, 2 runs (90 to 103 atoms): 33 to 144 s each on 16 vCPUs (AMD EPYC, Intel Xeon).", "RPBE single point on a slab, with a search for lower electronic states, 2 runs (90 to 103 atoms): 44 to 97 s each on 16 vCPUs (AMD EPYC, Intel Xeon).", "rev-vdW-DF2 force constants of an adsorbate by finite differences in the DFT code, 3 runs (103 atoms): 367 to 875 s each on 16 vCPUs (AMD EPYC, Intel Xeon)."]}